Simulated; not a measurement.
{"formula": "RbBiZnO3", "space_group": "P2_1/m", "property": "refractive index and optical absorption", "method": {"name": "r²SCAN by independent particles, moved to HSE06's gap, without excitons, local fields, phonons or spin–orbit coupling", "program": "dft", "known_error": "In our tests on 54 crystals with direct gaps over 1.2 eV, it missed the refractive index measured below the gap by 3% on average, while Abbe numbers were about a quarter too high, and absorption near the edge was often only half the measured."}, "notes": ["If p, d or f levels of Bi form a band edge, spin–orbit coupling mixes them, which can brighten a weak or forbidden transition, though not one that parity forbids, and can shrink the spread between polarisations.", "The onsets share the error of HSE06's gap. In our tests on 56 compounds of Tl, Pb or Bi, HSE06 without spin–orbit coupling missed the measured gap by 0.5 eV on average, and was usually too wide.", "Coordinates of k are in the reciprocal axes of the conventional cell.", "The remaining notes are on the crystal's structure and ground state.", "The gap of an oxide of Zn, Cd, In or tetravalent Sn in r²SCAN is often half the real one.", "With spin–orbit coupling a gap in r²SCAN is usually too narrow, so it needn't be nearer the real one than the gap without."], "caution": "Some of these results are doubtful; see the notes after them.", "values": {"refractive_index_at_long_wavelengths": 1.94, "electronic_permittivity": 3.75, "refractive_index_at_589_nm": 1.99, "refractive_index_at_589_nm_by_polarisation": {"at 32° from a": 1.87, "at 39° from c": 2.03, "along b": 2.07}, "birefringence_at_long_wavelengths": 0.175, "birefringence_at_589_nm": 0.198, "abbe_number": 22, "onset_of_direct_absorption_at_1_per_μm_eV": 3.58, "onset_above_band_gap_eV": 0.22, "onset_of_direct_absorption_at_10_per_μm_eV": 4.64, "direct_absorption_at_589_nm_per_μm": 0, "efficiency_of_an_ideal_solar_cell_0.5_μm_thick_by_direct_absorption_percent": 0.9}, "structure": {"cell": {"a": 8.063, "b": 3.477, "c": 8.007, "beta": 96.49}, "sites": [["Rb", "2e", 0.1818, 0.25, 0.1423], ["Bi", "2e", 0.1731, 0.25, 0.6069], ["Zn", "2e", 0.5799, 0.25, 0.1168], ["O", "2e", 0.5289, 0.25, 0.859], ["O", "2e", 0.8204, 0.25, 0.2035], ["O", "2e", 0.9133, 0.25, 0.599]], "relaxed_in": "r²SCAN", "starting_structure": "a calculated one from the Alexandria database"}, "ground_state": {"method": "r²SCAN", "program": "dft", "energy_above_hull_meV_per_atom": 76, "magnetic_order": "none"}, "notes_on_the_results": {"notes": ["Every transition is moved up by 1.00 eV, which makes the least direct gap 3.52 eV, as in HSE06. The band gap in HSE06 is 3.36 eV, and without phonons nothing is absorbed between the two.", "The transition across r²SCAN's least direct gap, at the zone-boundary point k = (0, 0, 0.5), is weak: its Kane energy 2|p|²/m is 0.36 eV, as a mean over polarisations. The first transition at that point whose mean Kane energy is 1 eV or more lies 0.36 eV higher.", "Some polarisation reaches 1 per μm at 3.52 eV, and at 3.80 eV all of them do, a spread of 0.28 eV. The first polarisation lies at 16° from a and the last along b, 90° apart.", "Up to 11 eV, the mean ε₂, smoothed by 0.1 eV, has peaks of 5.4 at 5.7 eV, 3.8 at 6.5 eV and 3.6 at 8.4 eV.", "Spin–orbit coupling, which is left out, narrows the least direct gap by 0.24 eV, and may move the onsets by as much."]}, "run_times": {"this_property": ["HSE06 single point with band energies (12 atoms, 48 k-points, bands at 4 k-points): 24 s on 16 vCPUs (Intel Xeon).", "r²SCAN single point with independent-particle optics (12 atoms, 72 k-points, 36-point k-mesh for the optics, 99 bands, k·p interpolation between the k-points): 51 s on 4 vCPUs (Intel Xeon).", "r²SCAN single point with independent-particle optics (12 atoms, 72 k-points, 1 k-point for the optics, 22 empty bands): 27 s on 4 vCPUs (Intel Xeon).", "Together these used 12 vCPU-minutes."]}}